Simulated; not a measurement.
{"formula": "Na3OCl", "space_group": "Pm-3m", "property": "surface energy and band edges", "of": {"face": "(2 1 0)", "terminations": ["NaCl, with Na2O at 1.00 Å beneath it as cut", "Na2O, with NaCl at 1.00 Å beneath it as cut"]}, "method": {"name": "r²SCAN on a slab, with HSE06 for the band edges that are marked so", "program": "dft", "known_error": "In our tests on ten faces, ionisation energies were on average 0.4 eV off in HSE06 and 0.8 in r²SCAN, and up to 1.1 and 1.7 too low (MgO), and seven faces' affinities 0.3 and 0.4 eV off on average, and up to 0.9 and 1.2; the surface energy is untested."}, "notes": ["The band edges are the crystal's own, and leave out the face's states in the gap, which either side may hold.", "The cut breaks 22.4 Na–Cl (3.16 Å) and 6.7 Na–O (2.23 Å) bonds per nm², for the two new faces together.", "The slab's two sides differ, so its energy and stress are their means, and any pair of numbers is in the order of the terminations.", "The slab is bare and stoichiometric. A learned potential (PET-OMat) chose its cut and starting positions, from which r²SCAN relaxed it, with its middle held. A reconstruction may have been missed.", "The remaining notes are on the crystal's structure and ground state.", "The gap in r²SCAN is typically 20 to 30% too narrow, by our tests."], "caution": "Some of these results are doubtful; see the notes after them.", "values": {"mean_surface_energy_J_per_m2": 0.58, "ionisation_energy_eV": [4.45, 4.11], "electron_affinity_eV": [1.71, 1.37], "ionisation_energy_hse06_eV": [5.2, 4.81], "electron_affinity_hse06_eV": [1.62, 1.23], "filled_surface_states_above_valence_top_eV": 1.0, "empty_surface_states_below_conduction_bottom_eV": 0.32, "mean_tensile_surface_stress_averaged_over_directions_N_per_m": 0.3, "outer_atoms_move_out_from_slab_middle_A": [{"Na": -0.14, "Cl": -0.25}, {"Na": {"least": -0.3, "greatest": 0.44}, "O": 0.0}]}, "structure": {"cell": {"a": 4.466}, "sites": [["Na", "3c", 0, 0.5, 0.5], ["O", "1b", 0.5, 0.5, 0.5], ["Cl", "1a", 0, 0, 0]], "relaxed_in": "r²SCAN", "starting_structure": "a measured one from the Crystallography Open Database", "slab": {"atoms": 45, "thickness_A": 18.0, "surface_cell": {"a": 4.47, "b": 9.99, "gamma": 90.0}}}, "ground_state": {"method": "r²SCAN", "program": "dft", "energy_above_hull_meV_per_atom": 7, "magnetic_order": "none"}, "notes_on_the_results": {"notes": ["Relaxing moves Cl atoms by up to 1.2 Å, so the values are of a face that has rearranged, and may no longer end as it was cut.", "Another cut of this face gives 0.59 J/m²."]}, "run_times": {"this_property": ["The learned potential PET-OMat, first guess at the structure, which DFT may not use (5 atoms): 13 s on 4 vCPUs (Intel Xeon).", "The learned potential PET-OMat, screening and relaxations of candidate slabs, 3 runs (at most 128 atoms): from 58 s (1 face) to 2.1 min (7 faces) on 16 vCPUs (AMD EPYC), summing to 4.5 min.", "r²SCAN single point, 14 runs: from 2 s (5 atoms, 150 k-points) to 59 s (35 atoms, 20 k-points, cell with vacuum) on 4 vCPUs, summing to 4.4 min.", "r²SCAN single point, 8 runs (cell with vacuum): from 10 s (40 atoms, 15 k-points) to 40 s (90 atoms, 9 k-points) on 16 vCPUs (AMD EPYC), summing to 2.9 min.", "r²SCAN relaxation in a fixed cell, 3 runs (cell with vacuum): from 33 s (20 atoms, 16 k-points, 4 steps) to 53 s (30 atoms, 8 k-points, 5 steps) on 4 vCPUs, summing to 2.0 min.", "r²SCAN relaxation in a fixed cell, 7 runs (cell with vacuum): from 11 s (30 atoms, 16 k-points, 3 steps) to 64 s (90 atoms, 4 k-points, 7 steps) on 16 vCPUs (AMD EPYC), summing to 3.8 min.", "r²SCAN single point with band energies, 5 runs (cell with vacuum): from 15 s (30 atoms, 25 k-points, bands at 23 k-points) to 86 s (90 atoms, 9 k-points, bands at 14 k-points) on 16 vCPUs (AMD EPYC), summing to 4.0 min.", "r²SCAN single point with band energies (5 atoms, 5×5×5 k-mesh, bands at 1 k-point): 4 s on 4 vCPUs (AMD EPYC).", "HSE06 single point with band energies (5 atoms, 5×5×5 k-mesh, bands at 2 k-points): 7 s on 16 vCPUs (AMD EPYC).", "HSE06 single point, 5 runs (cell with vacuum): from 13 s (20 atoms, 9 k-points) to 86 s (60 atoms, 4 k-points) on 16 vCPUs (AMD EPYC), summing to 3.8 min.", "Together these used 5.6 vCPU-hours.", "These runs were for 5 cuts of its faces together."]}}